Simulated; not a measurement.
{"formula": "Zn2HfO4", "space_group": "C2/m", "property": "electric field gradients and quadrupole couplings", "method": {"name": "r²SCAN", "program": "dft", "known_error": "In our tests on 74 crystals, 83 quadrupole couplings of various elements lay typically 10% from the measured ones, and within 25% four times in five, though small ones can be far off."}, "notes": ["The gradients are for atoms at rest. Vzz is the tensor's principal value of largest size. A coupling is the size of eQVzz/h, for the isotope's tabulated quadrupole moment Q (Stone, IAEA, INDC(NDS)-0833, 2021). A site's number counts its element's sites in the structure's order.", "Spin–orbit coupling is left out, which can move the gradients at and beside Hf. In our tests it moved some heavy elements' by next to nothing, and Bi's in Bi₂Se₃ by over half.", "The remaining notes are on the crystal's structure and ground state.", "The gap in r²SCAN is typically 20 to 30% too narrow, by our tests."], "caution": "Some of these results are doubtful; see the notes after them.", "values": {"sites": {"Zn": {"Vzz_1e21_V_per_m2": 6.47, "asymmetry": 0.83, "Vzz_axis": "at 87° to its shortest bond (to O)", "isotope": "67Zn", "quadrupole_coupling_size_MHz": 19.1, "highest_NQR_line_MHz": 5.2}, "Hf": {"Vzz_1e21_V_per_m2": 18.9, "asymmetry": 0.38, "isotope": "177Hf", "quadrupole_coupling_size_MHz": 1542, "highest_NQR_line_MHz": 326}, "O1": {"Vzz_1e21_V_per_m2": -1.14, "asymmetry": 0.5, "isotope": "17O", "quadrupole_coupling_size_MHz": 0.703, "highest_NQR_line_MHz": 0.202}, "O2": {"Vzz_1e21_V_per_m2": 4.37, "asymmetry": 0.54, "isotope": "17O", "quadrupole_coupling_size_MHz": 2.71, "highest_NQR_line_MHz": 0.772}}}, "structure": {"cell": {"a": 11.036, "b": 3.248, "c": 5.208, "beta": 107.43}, "sites": [["Zn", "4i", 0.3345, 0, 0.4068], ["Hf", "2a", 0, 0, 0], ["O", "4i", 0.1448, 0, 0.3671], ["O", "4i", 0.4151, 0, 0.1344]], "relaxed_in": "r²SCAN", "starting_structure": "a calculated one from the Alexandria database"}, "ground_state": {"method": "r²SCAN", "program": "dft", "energy_above_hull_meV_per_atom": 68, "magnetic_order": "none"}, "notes_on_the_results": {"notes": ["Where the asymmetry is near 1, Vzz's sign and axis say little."]}, "run_times": {"this_property": ["r²SCAN single point with electric field gradients (7 atoms, 432 k-points): 8 s on 4 vCPUs (AMD EPYC)."]}}